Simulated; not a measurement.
{"step": "MoH2Cp2* → MoH2(Cp)* + (Cp)*", "abbreviations": {"Cp": "cyclopentadienyl, C5H5"}, "face": "tetragonal MoSi₂(112)", "about": "Part of a network of reactions for the thermal atomic layer deposition of MoSi2 on itself. The slab was cut from the crystal at rev-vdW-DF2's lattice (a = 3.215, c = 7.867 Å), and is 8.3 Å thick, with its lowest 57% of atoms held and Si outermost. In rev-vdW-DF2 it had the lowest surface energy of 19 endings of 9 low-index faces that aren't polar, each in its smallest cell, at chemical potentials midway between those of the film's equilibria with its two neighbouring solids. In rev-vdW-DF2's tests of this slab with Cl, CO and an adatom, a finer k-mesh than the energies' moved an energy of adsorption by up to 0.02 eV (1.8%), a wider cell (where the site was the same) by 0.03 eV (2.3%), and more held layers by 0.09 eV (7.4%), where the percentages are of those energies' mean size. Its outer atoms shift off their symmetric places, in patterns that lie within 0.02 eV a cell of one another. The film is taken to be this form of the crystal, though it may grow in another, or be amorphous.", "method": "Plane-wave PAW DFT in our DFT code. rev-vdW-DF2 made the structures and vibrations, from starts that learned potentials proposed, and r²SCAN+rVV10, optB88-vdW and RPBE are single points on those structures. optB88-vdW is close kin to rev-vdW-DF2, so their agreement shows little, and RPBE has no dispersion, so it binds large fragments too weakly. A star marks what is adsorbed. Each fragment is alone in its cell on a clean face, where a film that grows is crowded and rough. Energies are electronic, with no zero-point energy unless they say so. The slab is Mo32Si80, with its lowest 64 atoms held, in a cell of 1.65 nm² by 27.5 Å, with a dipole correction. Its k-mesh is 2×2 shifted for structures and 2×2 shifted for energies, which are extrapolated from a Gaussian smearing of 0.2 eV. Each energy had a search for lower electronic states. rev-vdW-DF2's also tested for a magnet, and the other methods have spin only where it found one. Wavenumbers are with the slab held still, so by the reduced mass the stretch of a bond to one of its atoms is too low, by up to about half where that atom is much the lighter. Reactants and products are each at their lowest found, and apart, from runs that aren't among those timed here. For a metal complex that any cycle doses, a whole silane, H2, O2, O3 and N2O, that is only among the forms in which it lands from the gas. Free molecules and solids were relaxed in rev-vdW-DF2 too, in cells and meshes of their own, and each method has one cutoff for them and the slab. Atoms count as bonded within 1.22 times the sum of their covalent radii plus 0.1 Å, and hollows of different stacking aren't told apart.", "search": "The learned potential PET-MAD began 32 scans, and refined the lowest, which it also tried at 24 other places. Another learned potential climbed from 32 copies of the lowest tops. DFT tried 2 of the lowest paths, and a lower one may exist. Moves between sites and conformers are taken to be faster than the step. One calculator jumped between all these structures, which is the likely cause of any warning on its trajectory's energy.", "known_errors": ["Against 15 barriers of small molecules on Ru, Rh, Ir and NiAl, derived from measurements (three are those of functionals that match molecular beams, one of them RPBE), the mean absolute error was 0.41 eV (46% of the mean size) in rev-vdW-DF2, 0.50 (55%) in r²SCAN+rVV10, 0.35 (39%) in optB88-vdW and 0.16 (18%) in RPBE. On average rev-vdW-DF2 put the 7 from the gas 0.56 eV (77%) too low, the 5 splittings on the surface 0.29 eV (31%) too low and the 3 recombinations 0.28 eV (22%) too high. In rev-vdW-DF2, 29 differences between them of over 0.2 eV (0.87 on average) were 58% off, and 86% had the right sign. So rev-vdW-DF2 missed our pass mark (0.2 eV and 25%, with differences under 50% off and 85% right in sign). RPBE met it. Trends between faces are barely tested. No measured case had a halogen, a precursor or a large ligand, or was on Mo or a silicide.", "In all 26 whole reactions that were checked against tabulated enthalpies (of metal halides, carbonyls and RuO₄), all four methods put the way from the gaseous precursor to the film too far uphill, by a mean 1.6 to 1.9 eV a molecule (47% to 57% of the mean size). Their spread doesn't show this error, and how it's shared among the steps is unknown.", "A random 162 steps were searched again on PET-MAD alone, about three times as hard and from another seed. In rev-vdW-DF2 its top was over 0.1 eV lower (about 14% of a typical barrier) in 24, and that much higher in 11. Only 10 of the lower ones were converged saddles that lead to the products, and those were at most 0.5 eV lower.", "As a test of the program alone, VASP made r²SCAN+rVV10 single points on the same structures for 1099 steps of smaller fragments without spin. Its barriers differed from our DFT code's by a mean 0.004 eV (0.6% of their mean size), and by at most 0.03."], "outcome": "The top is a saddle that was converged on DFT's forces, with a negative curvature along its mode. DFT relaxations from its two sides gave the structures before and after it. Those could stop at 0.05 eV/Å, so either may be a shelf and no true minimum. It's the highest point of a path of several stages, not all of which DFT followed. The reactants are still whole on both sides of this saddle, so it only changes how they're bound. ", "top_above_the_reactants_eV": {"rev-vdW-DF2": 1.19, "r²SCAN+rVV10": 1.26, "optB88-vdW": 1.18, "RPBE": 1.19, "range": "0.08 eV, 7% of their mean size (0.08 eV without RPBE)"}, "top_above_the_free_molecule_eV": {"rev-vdW-DF2": -0.15, "r²SCAN+rVV10": -0.2, "optB88-vdW": -0.23, "RPBE": 1.09, "range": "1.32 eV, 316% of their mean size (0.08 eV without RPBE)", "signs": "differ, but only by RPBE's"}, "reaction_energy_eV": {"rev-vdW-DF2": -1.4, "r²SCAN+rVV10": -1.49, "optB88-vdW": -1.25, "RPBE": -1.1, "range": "0.39 eV, 30% of their mean size (0.24 eV without RPBE)", "signs": "agree"}, "rates": {"about": "By transition-state theory, at kT/h over the highest in free energy of the top and the two sides, with no tunnelling, diffusion or count of equivalent paths. Where two fragments meet, a constant is per site, and is to be multiplied by both coverages. The adsorbate's atoms vibrate harmonically on a rigid slab, with imaginary modes and those under 50 cm⁻¹ raised to that, which understates the entropy of what is loosely bound.", "°C": [200, 300, 400], "forward": {"rev-vdW-DF2_zero_point_change_to_the_top_eV": -0.08, "rev-vdW-DF2_prefactor_over_the_top_at_300_°C_per_s": "5.1e+12", "log10_rate_constant_per_s": {"rev-vdW-DF2": [0.8, 2.9, 4.4], "r²SCAN+rVV10": [0.2, 2.4, 4.0], "optB88-vdW": [1.0, 3.1, 4.6], "RPBE": [0.9, 3.0, 4.5], "range": [0.8, 0.7, 0.6], "range_without_RPBE": [0.8, 0.7, 0.6]}}, "backward": {"rev-vdW-DF2_zero_point_change_to_the_top_eV": -0.01, "rev-vdW-DF2_prefactor_over_the_top_at_300_°C_per_s": "1.5e+14", "log10_rate_constant_per_s": {"rev-vdW-DF2": [-13.4, -8.5, -5.1], "r²SCAN+rVV10": [-15.0, -9.8, -6.2], "optB88-vdW": [-11.7, -7.1, -3.9], "RPBE": [-10.1, -5.8, -2.8], "range": [4.9, 4.0, 3.4], "range_without_RPBE": [3.3, 2.7, 2.3]}}, "from_the_gas": {"about": "Of an ideal gas that is trapped at every collision, and then either leaves or takes this step, on 15 sites a nm².", "collisions_per_site_and_s_at_10_Pa": [5300.0, 4900.0, 4500.0], "log10_chance_per_collision": {"rev-vdW-DF2": [-3.0, -3.2, -3.3], "r²SCAN+rVV10": [-2.5, -2.8, -2.9], "optB88-vdW": [-2.2, -2.5, -2.7], "RPBE": [-16.2, -14.1, -12.6], "range": [14.0, 11.6, 9.9], "range_without_RPBE": [0.8, 0.7, 0.6]}}}, "in_rev-vdW-DF2": {"apart": {"MoH2Cp2*": "Mo to 1 Si; H to 1 Si", "MoH2(Cp)*": "Mo to 1 Mo and 5 Si; H to 1 Si; H to 1 Mo", "(Cp)*": "C to 1 Si (×3)"}, "along_the_path": {"before": {"eV_against_the_top_on_the_structures_mesh": -1.19, "parting_Mo1–C8_Å": 2.33, "bonded": "Mo to 1 Si; H to 1 Si"}, "top": {"eV_against_the_top_on_the_structures_mesh": 0.0, "parting_Mo1–C8_Å": 2.36, "bonded": "Mo to 1 Si"}, "after": {"eV_against_the_top_on_the_structures_mesh": -0.26, "parting_Mo1–C8_Å": 2.38, "bonded": "Mo to 1 Mo and 1 Si; C to 1 Si; H to 1 Si"}}, "at_the_top": {"bonds_to_the_slab_Å": {"Mo1–Si(s)": [2.44]}, "own_bonds_Å": {"C2–C4": 1.4, "Mo1–C6": 2.39, "C4–C6": 1.43, "Mo1–C8": 2.36, "C6–C8": 1.45, "C2–C10": 1.41, "C8–C10": 1.43, "Mo1–C12": 2.3, "Mo1–C14": 2.35, "C12–C14": 1.43, "Mo1–C16": 2.35, "C14–C16": 1.42, "Mo1–C18": 2.29, "C16–C18": 1.43, "Mo1–C20": 2.29, "C12–C20": 1.43, "C18–C20": 1.43, "Mo1–H22": 1.71, "Mo1–H23": 1.69}, "bader_charge_e": -0.09, "bader_charges_e": {"Mo1": 1.08, "C2": -0.04, "C4": -0.04, "C6": -0.31, "C8": -0.21, "C10": -0.04, "C12": -0.11, "C14": -0.12, "C16": -0.11, "C18": -0.12, "C20": -0.13}, "work_function_eV": {"clean": 4.59, "with_it": 3.72}, "largest_move_of_a_slab_atom_Å": 0.2, "wavenumbers_cm-1": "57i 37 49 68 77 95 100 126 149 185 190 311 342 362 376 508 525 581 589 594 627 706 723 742 753 788 804 808 815 823 824 840 850 854 889 902 918 958 976 992 1001 1044 1046 1049 1050 1105 1107 1215 1247 1300 1323 1348 1357 1405 1407 1418 1434 1794 1867 2796 3030 3107 3117 3119 3133 3137 3146 3151 3167", "structure_Å": "Mo1 0.00 0.00 2.25; C2 -1.69 -2.53 4.47; H3 -2.03 -2.79 5.48; C4 -2.42 -1.80 3.53; H5 -3.41 -1.35 3.66; C6 -1.66 -1.71 2.33; H7 -1.89 -1.01 1.50; C8 -0.36 -2.31 2.60; H9 0.35 -2.69 1.86; C10 -0.44 -2.83 3.92; H11 0.35 -3.42 4.39; C12 -0.25 2.01 3.34; H13 -0.93 2.79 2.99; C14 -0.57 1.00 4.30; H15 -1.53 0.84 4.77; C16 0.59 0.21 4.51; H17 0.67 -0.65 5.16; C18 1.63 0.73 3.67; H19 2.65 0.36 3.62; C20 1.12 1.87 2.97; H21 1.68 2.52 2.30; H22 1.52 -0.49 1.63; H23 -0.90 1.10 1.33; Si(s) 1.01 0.64 0.12"}}, "notes": ["Whatever has over nine atoms other than H is in a wider cell than the rest. Each energy is taken against its own cell's clean slab."], "notes_on_the_results": {"doubts": ["(Cp)* moves an atom of the slab by 1.29 Å, so it doesn't simply lie on the face as that was cut."]}, "run_times": ["a search for a fragment's poses with the learned potential PET-MAD (135 atoms): 1,533 s on 16 vCPUs (AMD EPYC).", "a search for a step's saddles with the learned potential PET-MAD (135 atoms): 5,154 s on 16 vCPUs (Intel Xeon).", "rev-vdW-DF2 search for a saddle and its ends in our DFT code, with the learned potential PET-MAD choosing the steps (135 atoms): 5,953 s on 16 vCPUs (AMD EPYC).", "rev-vdW-DF2 relaxation of a slab in our DFT code (112 atoms): 64 s on 16 vCPUs (AMD EPYC).", "rev-vdW-DF2 single point on a slab in our DFT code, with a search for lower electronic states, 3 runs (112 to 135 atoms): 41 to 318 s each on 16 vCPUs (AMD EPYC, Intel Xeon).", "r²SCAN+rVV10 single point on a slab in our DFT code, with a search for lower electronic states, 2 runs (112 to 135 atoms): 120 to 224 s each on 16 vCPUs (AMD EPYC, Intel Xeon).", "optB88-vdW single point on a slab in our DFT code, with a search for lower electronic states, 2 runs (112 to 135 atoms): 40 to 43 s each on 16 vCPUs (AMD EPYC).", "RPBE single point on a slab in our DFT code, with a search for lower electronic states, 2 runs (112 to 135 atoms): 36 to 46 s each on 16 vCPUs (AMD EPYC).", "searches for saddles and their ends with a learned potential, and not DFT (135 atoms): 12 s on one shared H100.", "rev-vdW-DF2 force constants of an adsorbate by finite differences in our DFT code, 4 runs (135 atoms): 747 to 1,829 s each on 16 vCPUs (AMD EPYC, Intel Xeon)."]}